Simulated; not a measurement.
{"formula": "Ba2GaTaO6", "space_group": "Fm-3m", "property": "effective masses", "method": {"name": "r²SCAN without spin–orbit coupling or phonons, as the bare bands' conductivity masses, averaged over each edge's carriers at 300 K", "program": "The DFT code and BoltzTraP2 26.3.1", "known_error": "In our tests against HSE06 with spin–orbit coupling, r²SCAN's mean masses were 8% off for the electrons of 12 semiconductors and 13% off for the holes of nine, which were mostly too light."}, "notes": ["The distance to the next band is the least at one k-point, among the states within 0.1 eV of the edge.", "Spin–orbit coupling on its heavy atoms can change the masses markedly.", "The remaining notes are on the crystal's structure and ground state.", "In a wide-gap oxide of Ti, V, Nb, Ta, Mo or W, the gap in r²SCAN is typically 0 to 15% below the measured edge of absorption, by our tests.", "With spin–orbit coupling a gap in r²SCAN is usually too narrow, so it needn't be nearer the real one than the gap without."], "values": {"electron_mass_mₑ": 1.6, "electron_density_of_states_mass_mₑ": 6.3, "effective_density_of_conduction_states_at_300_K_per_cm3": 3.9e+20, "conduction_bottom_at": "Γ", "distance_to_the_next_conduction_band_eV": 0.0, "hole_mass_mₑ": 2.0, "hole_density_of_states_mass_mₑ": 6.9, "effective_density_of_valence_states_at_300_K_per_cm3": 4.5e+20, "valence_top_at": "Γ", "distance_to_the_next_valence_band_eV": 0.0}, "structure": {"cell": {"a": 8.062}, "sites": [["Ba", "8c", 0.25, 0.25, 0.25], ["Ga", "4a", 0, 0, 0], ["Ta", "4b", 0.5, 0.5, 0.5], ["O", "24e", 0.2518, 0, 0]], "relaxed_in": "r²SCAN", "starting_structure": "a calculated one from the Alexandria database"}, "ground_state": {"method": "r²SCAN", "program": "dft", "energy_above_hull_meV_per_atom": 0, "magnetic_order": "none"}, "notes_on_the_results": {"notes": ["Three bands meet at the conduction bottom.", "Three bands meet at the valence top."]}, "run_times": {"this_property": ["r²SCAN single point with band energies, 3 runs (10 atoms, 4×4×4 k-mesh): from 7 s (bands at 22 k-points) to 17 s (bands at 117 k-points) on 4 vCPUs (AMD EPYC), summing to 35 s.", "r²SCAN single point with band energies, 3 runs (10 atoms, 4×4×4 k-mesh): from 9 s (bands at 247 k-points) to 13 s (bands at 320 k-points) on 16 vCPUs (AMD EPYC), summing to 31 s.", "BoltzTraP2, band interpolation and Boltzmann transport (10 atoms, 9 bands, 402 irreducible k-points): 20 s on 4 vCPUs (Intel Xeon).", "Together these used 12 vCPU-minutes."]}}